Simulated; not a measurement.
{"formula": "YbInI4", "space_group": "P2/m", "property": "relaxed structure and formation energy", "method": {"name": "r²SCAN+rVV10", "program": "our DFT code", "known_error": "On layered crystals in our tests, it missed measured formation enthalpies by 0.08 eV per atom and volumes by 1.9% on average. Its competing phases and elements may have used any of our builds. Put on one zero, their energies agreed within 0.13 meV per atom in nine of ten, but about one magnetic run in fifty ended in another state."}, "notes": ["The values with spin–orbit coupling rest on a further run, with no atom moved and the spins started along c. All the others leave it out. In our tests on six compounds, our DFT code and VASP differed by 0.01 eV per atom on average in the coupling's effect on the formation energy.", "The hull is built from a list of measured and predicted phases of these elements, in the same method. Most of those were relaxed by a learned potential and then loosely by DFT, which in a few left the potential's cell as it was.", "The states at the Fermi level are averaged over about 0.1 eV.", "A label such as I1 counts that element's sites, in the structure's order.", "The formation energy is relative to fcc Yb, fcc In and solid I₂.", "Our list of phases has no other structure of this formula, so none was compared.", "r²SCAN binds trivalent Yb too weakly, by about 0.6 eV for each Yb atom beyond its usual error, and divalent YbCl₂ by 0.4, in our tests against measurement. It also puts Yb's filled 4f levels too high, which narrows the gap of a compound of divalent Yb or closes it.", "r²SCAN+rVV10 can give a metal moments that are too large, or that the real one lacks, and can choose the wrong order."], "caution": "Some of these results are doubtful; see the notes after them.", "values": {"formation_energy_eV_per_atom": -1.148, "energy_above_hull_meV_per_atom": 24, "cohesive_energy_eV_per_atom": 2.93, "band_gap_eV": 0.0, "states_at_fermi_level_per_eV_per_atom": 1.22, "unenhanced_sommerfeld_coefficient_mJ_per_K2_per_mol_of_atoms": 2.87, "density_g_per_cm3": 5.52, "volume_Å3_per_atom": 39.86, "magnetic_order": "antiferromagnetic", "kind_of_order_is_decided_in_this_method": false, "net_moment_μB_per_formula_unit": 0.0, "formation_energy_with_spin_orbit_eV_per_atom": -1.137, "band_gap_with_spin_orbit_eV": 0.0, "states_at_fermi_level_with_spin_orbit_per_eV_per_atom": 1.41, "dimensions_of_bonding": 2, "is_polar": false, "nearest_neighbours_Å": {"Yb–I": 3.05, "In–I": 3.2}, "neighbours": {"Yb": "6 I (2 at 3.05 and 4 at 3.07 Å) [YbI₆ octahedron]", "In": "6 I (4 at 3.20 and 2 at 3.22 Å) [InI₆ octahedron, angles 85 to 95°]", "I1": "1 Yb at 3.05 Å and 2 In at 3.20 Å", "I2": "2 Yb at 3.07 Å and 1 In at 3.22 Å"}, "lowest_mixture_of_other_formulas": [{"formula": "Yb2I5", "space_group": "P2_1/m", "share_of_atoms": 0.583, "formation_energy_eV_per_atom": -1.605, "structure_is_by_analogy": true}, {"formula": "In2I3", "space_group": "P2_12_12_1", "share_of_atoms": 0.417, "formation_energy_eV_per_atom": -0.566, "structure_is_by_analogy": true}], "energy_above_that_mixture_meV_per_atom": 24}, "structure": {"cell": {"a": 6.932, "b": 4.348, "c": 7.938, "beta": 91.75}, "sites": [["Yb", "1a", 0, 0, 0], ["In", "1f", 0, 0.5, 0.5], ["I", "2m", 0.2598, 0, 0.3172], ["I", "2n", 0.2544, 0.5, 0.8467]], "relaxed_in": "r²SCAN+rVV10", "before_relaxation": {"source": "a calculated one from the Alexandria database", "space_group": "P2/m", "cell": {"a": 7.666, "b": 4.449, "c": 7.866, "beta": 90.67}, "sites": [["Yb", "1a", 0, 0, 0], ["In", "1f", 0, 0.5, 0.5], ["I", "2m", 0.2348, 0, 0.3284], ["I", "2n", 0.2323, 0.5, 0.8375]]}}, "notes_on_the_results": {"notes": ["DFT reaches this structure both by itself and after a learned potential has taken the relaxation's first steps. No distortion of lower symmetry was looked for, except any that an order of spins or orbitals brings, so the crystal may be unstable against one.", "Through its 6 I, Yb shares edges with 2 Yb and 4 In. Through its 6 I, In shares edges with 4 Yb and 2 In.", "The strongest bonds, judged by their lengths, form layers, and the shortest contact between those is I–I at 4.12 Å.", "The magnetic order is undecided, since the lowest states are too close to rank with confidence.", "Spin–orbit coupling's change in the states at the Fermi level is so large that it may come from a sharp peak in the density of states, and is then unreliable.", "With an open 4f shell on Yb, the crystal may really have a gap: in our tests r²SCAN left none in NaYbS₂, to which HSE06 gave 2.2 eV."]}, "run_times": {"relaxation_and_ground_state": ["The learned potential PET-MAD, first guess at the structure, which DFT may not use (6 atoms): 12 s on 4 vCPUs (AMD EPYC).", "Our DFT code, r²SCAN+rVV10 single point, 9 runs (6 atoms): from 12 s (120 k-points, light settings) to 42 s (108 k-points, spin-polarised, light settings) on 4 vCPUs (Intel Xeon), summing to 3.3 min.", "Our DFT code, r²SCAN+rVV10 single point, 12 runs (spin-polarised, light settings): from 11 s (12 atoms, 60 k-points) to 32 s (12 atoms, 54 k-points) on 16 vCPUs (Intel Xeon), summing to 3.1 min.", "Our DFT code, r²SCAN+rVV10 relaxation, 6 runs (spin-polarised): from 8 s (6 atoms, 72 k-points, 2 steps) to 2.8 min (6 atoms, 360 k-points, 6 steps) on 16 vCPUs (Intel Xeon), summing to 6.6 min.", "Our DFT code, r²SCAN+rVV10 single point with band energies (12 atoms, 196 k-points, bands at 153 k-points, spin-polarised): 67 s on 16 vCPUs (Intel Xeon).", "Our DFT code, r²SCAN+rVV10 single point with density of states (12 atoms, 48 k-points, 384-point k-mesh for the density of states, spin-polarised): 47 s on 16 vCPUs (Intel Xeon).", "Our DFT code, r²SCAN+rVV10+SOC single point with density of states (12 atoms, 48 k-points, 384-point k-mesh for the density of states): 4.4 min on 16 vCPUs (Intel Xeon).", "Together these used 4.5 vCPU-hours."]}}